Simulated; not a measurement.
{"series": "recombinative desorption, as the crystal changes (reaction: H* + H* → H₂(g); face: (0001)-2×2 with N adatoms; cover of the other sites: H; site: an adatom and the nearest rest atom)", "what_changes": "the crystal", "about": "These values are gathered from the members' own records, and the series may have further members that aren't given here. A pair of members is compared in the methods that have both. The methods disagree on it if two put it in opposite orders, each by more than any stated margin, and it's otherwise too close to tell if one is within that margin. Signs are counted likewise. A percentage is null where the mean size is within the margin. Agreement between methods doesn't show that they're right.", "quantities": [{"quantity": "the barrier from the lowest earlier minimum on the surface to the saddle, in eV", "methods_and_checks": ["Plane-wave PAW DFT on slabs in the DFT code, with no zero-point terms. A learned potential proposed the structures, r²SCAN+rVV10 converged them, and any other method is a single point on those. This sort of step missed our check against measurements. Against 6 measured barriers to the desorption of H₂ from Si, Ge and diamond, and of HCl and HBr from Ge, with zero-point terms added and the lowest of our mechanisms for each, r²SCAN+rVV10 was off by 0.33 eV on average (15% of their mean size), and too high in 4. On the same structures the error was 0.34 eV (15%) in HSE06-D3(BJ), 0.43 eV (19%) in rev-vdW-DF2, 0.49 eV (21%) in RPBE. Of 8 differences over 0.3 eV between those cases, r²SCAN+rVV10 had the right sign in 8, and was off by 0.63 eV (39%) on average. Most of the references rest on desorption peaks with an assumed prefactor, and are uncertain by about 15%. The largest misses, on diamond, are each for one mechanism. RPBE has no dispersion term, so can put a state that dispersion binds, as it does a large adsorbed molecule, far too high. The methods' agreement is therefore also counted without it."], "members": [{"member": "GaN, at an adatom and the nearest rest atom (N–H and Ga–H)", "r²SCAN+rVV10": 3.11, "HSE06-D3(BJ)": 3.2, "rev-vdW-DF2": 2.89, "RPBE": 2.88, "ωB97M-V": 3.44}, {"member": "InN, at an adatom and the nearest rest atom (N–H and In–H)", "note": "Its own record lists a doubt.", "r²SCAN+rVV10": 2.79, "HSE06-D3(BJ)": 2.96, "rev-vdW-DF2": 2.53, "RPBE": 2.54}], "agreement": {"margin": 0.03, "all methods but RPBE": {"on_each_member's_sign": {"agree": 2, "disagree": 0}, "on_each_pair's_order": {"agree": 1, "disagree": 0}}, "all methods": {"on_each_member's_sign": {"agree": 2, "disagree": 0}, "on_each_pair's_order": {"agree": 1, "disagree": 0}}, "HSE06-D3(BJ) against r²SCAN+rVV10": {"on_each_member's_sign": {"agree": 2, "disagree": 0}, "on_each_pair's_order": {"agree": 1, "disagree": 0}, "mean_difference": 0.13, "mean_absolute_difference_as_percent_of_the_mean_size": 4.4, "mean_absolute_difference_in_changes_between_members_as_percent_of_their_mean_size": 25.0}, "rev-vdW-DF2 against r²SCAN+rVV10": {"on_each_member's_sign": {"agree": 2, "disagree": 0}, "on_each_pair's_order": {"agree": 1, "disagree": 0}, "mean_difference": -0.24, "mean_absolute_difference_as_percent_of_the_mean_size": 8.1, "mean_absolute_difference_in_changes_between_members_as_percent_of_their_mean_size": 12.5}, "RPBE against r²SCAN+rVV10": {"on_each_member's_sign": {"agree": 2, "disagree": 0}, "on_each_pair's_order": {"agree": 1, "disagree": 0}, "mean_difference": -0.24, "mean_absolute_difference_as_percent_of_the_mean_size": 8.1, "mean_absolute_difference_in_changes_between_members_as_percent_of_their_mean_size": 6.3}}}, {"quantity": "the largest rise on the whole way from the reactants to the products, any desorption included, in eV", "methods_and_checks": ["Plane-wave PAW DFT on slabs in the DFT code, with no zero-point terms. A learned potential proposed the structures, r²SCAN+rVV10 converged them, and any other method is a single point on those. This sort of step missed our check against measurements. Against 6 measured barriers to the desorption of H₂ from Si, Ge and diamond, and of HCl and HBr from Ge, with zero-point terms added and the lowest of our mechanisms for each, r²SCAN+rVV10 was off by 0.33 eV on average (15% of their mean size), and too high in 4. On the same structures the error was 0.34 eV (15%) in HSE06-D3(BJ), 0.43 eV (19%) in rev-vdW-DF2, 0.49 eV (21%) in RPBE. Of 8 differences over 0.3 eV between those cases, r²SCAN+rVV10 had the right sign in 8, and was off by 0.63 eV (39%) on average. Most of the references rest on desorption peaks with an assumed prefactor, and are uncertain by about 15%. The largest misses, on diamond, are each for one mechanism. RPBE has no dispersion term, so can put a state that dispersion binds, as it does a large adsorbed molecule, far too high. The methods' agreement is therefore also counted without it."], "members": [{"member": "GaN, at an adatom and the nearest rest atom (N–H and Ga–H)", "r²SCAN+rVV10": 3.11, "HSE06-D3(BJ)": 3.2, "rev-vdW-DF2": 2.89, "RPBE": 2.88, "ωB97M-V": 3.44}, {"member": "InN, at an adatom and the nearest rest atom (N–H and In–H)", "note": "Its own record lists a doubt.", "r²SCAN+rVV10": 2.79, "HSE06-D3(BJ)": 2.96, "rev-vdW-DF2": 2.53, "RPBE": 2.54}], "agreement": {"margin": 0.03, "all methods but RPBE": {"on_each_member's_sign": {"agree": 2, "disagree": 0}, "on_each_pair's_order": {"agree": 1, "disagree": 0}}, "all methods": {"on_each_member's_sign": {"agree": 2, "disagree": 0}, "on_each_pair's_order": {"agree": 1, "disagree": 0}}, "HSE06-D3(BJ) against r²SCAN+rVV10": {"on_each_member's_sign": {"agree": 2, "disagree": 0}, "on_each_pair's_order": {"agree": 1, "disagree": 0}, "mean_difference": 0.13, "mean_absolute_difference_as_percent_of_the_mean_size": 4.4, "mean_absolute_difference_in_changes_between_members_as_percent_of_their_mean_size": 25.0}, "rev-vdW-DF2 against r²SCAN+rVV10": {"on_each_member's_sign": {"agree": 2, "disagree": 0}, "on_each_pair's_order": {"agree": 1, "disagree": 0}, "mean_difference": -0.24, "mean_absolute_difference_as_percent_of_the_mean_size": 8.1, "mean_absolute_difference_in_changes_between_members_as_percent_of_their_mean_size": 12.5}, "RPBE against r²SCAN+rVV10": {"on_each_member's_sign": {"agree": 2, "disagree": 0}, "on_each_pair's_order": {"agree": 1, "disagree": 0}, "mean_difference": -0.24, "mean_absolute_difference_as_percent_of_the_mean_size": 8.1, "mean_absolute_difference_in_changes_between_members_as_percent_of_their_mean_size": 6.3}}}, {"quantity": "the reaction energy, in eV", "methods_and_checks": ["Plane-wave PAW DFT on slabs in the DFT code, with no zero-point terms. A learned potential proposed the structures, r²SCAN+rVV10 converged them, and any other method is a single point on those. This sort of step missed our check against measurements. Against 6 measured barriers to the desorption of H₂ from Si, Ge and diamond, and of HCl and HBr from Ge, with zero-point terms added and the lowest of our mechanisms for each, r²SCAN+rVV10 was off by 0.33 eV on average (15% of their mean size), and too high in 4. On the same structures the error was 0.34 eV (15%) in HSE06-D3(BJ), 0.43 eV (19%) in rev-vdW-DF2, 0.49 eV (21%) in RPBE. Of 8 differences over 0.3 eV between those cases, r²SCAN+rVV10 had the right sign in 8, and was off by 0.63 eV (39%) on average. Most of the references rest on desorption peaks with an assumed prefactor, and are uncertain by about 15%. The largest misses, on diamond, are each for one mechanism. RPBE has no dispersion term, so can put a state that dispersion binds, as it does a large adsorbed molecule, far too high. The methods' agreement is therefore also counted without it."], "members": [{"member": "GaN, at an adatom and the nearest rest atom (N–H and Ga–H)", "r²SCAN+rVV10": 3.05, "HSE06-D3(BJ)": 3.14, "rev-vdW-DF2": 2.79, "RPBE": 2.55, "ωB97M-V": 3.21}, {"member": "InN, at an adatom and the nearest rest atom (N–H and In–H)", "note": "Its own record lists a doubt.", "r²SCAN+rVV10": 2.67, "HSE06-D3(BJ)": 2.88, "rev-vdW-DF2": 2.34, "RPBE": 2.15}], "agreement": {"margin": 0.03, "all methods but RPBE": {"on_each_member's_sign": {"agree": 2, "disagree": 0}, "on_each_pair's_order": {"agree": 1, "disagree": 0}}, "all methods": {"on_each_member's_sign": {"agree": 2, "disagree": 0}, "on_each_pair's_order": {"agree": 1, "disagree": 0}}, "HSE06-D3(BJ) against r²SCAN+rVV10": {"on_each_member's_sign": {"agree": 2, "disagree": 0}, "on_each_pair's_order": {"agree": 1, "disagree": 0}, "mean_difference": 0.15, "mean_absolute_difference_as_percent_of_the_mean_size": 5.2, "mean_absolute_difference_in_changes_between_members_as_percent_of_their_mean_size": 31.6}, "rev-vdW-DF2 against r²SCAN+rVV10": {"on_each_member's_sign": {"agree": 2, "disagree": 0}, "on_each_pair's_order": {"agree": 1, "disagree": 0}, "mean_difference": -0.295, "mean_absolute_difference_as_percent_of_the_mean_size": 10.3, "mean_absolute_difference_in_changes_between_members_as_percent_of_their_mean_size": 18.4}, "RPBE against r²SCAN+rVV10": {"on_each_member's_sign": {"agree": 2, "disagree": 0}, "on_each_pair's_order": {"agree": 1, "disagree": 0}, "mean_difference": -0.51, "mean_absolute_difference_as_percent_of_the_mean_size": 17.8, "mean_absolute_difference_in_changes_between_members_as_percent_of_their_mean_size": 5.3}}}]}